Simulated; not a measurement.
{"formula": "ThRu4P12", "space_group": "Im-3", "property": "surface energy and band edges", "of": {"face": "(2 1 1)", "terminations": ["P, with ThRu (out of ThRu2) at 0.22 Å and P at 0.45 Å beneath it as cut", "Ru (out of ThRu2), with P at 0.48 Å beneath it as cut"]}, "method": {"name": "r²SCAN on a slab, with HSE06 for the band edges that are marked so", "program": "dft", "known_error": "In our tests on ten faces, ionisation energies were on average 0.4 eV off in HSE06 and 0.8 in r²SCAN, and up to 1.1 and 1.7 too low (MgO), and seven faces' affinities 0.3 and 0.4 eV off on average, and up to 0.9 and 1.2; the surface energy is untested."}, "notes": ["The band edges given are the crystal's own.", "Broken P–P bonds may be left dangling, and a face that rebonds can have a far lower energy and other band edges.", "The surface stress is rough: in our test on one face of a metal, it went from 0.8 to 1.9 N/m with the mesh and the thickness.", "The cut isn't flat, but goes round some atoms.", "The cut breaks 10.0 Ru–P (2.35 Å), 6.3 Th–P (3.10 Å) and 5.0 P–P (2.33 Å) bonds per nm², besides 5.0 Th–Ru (3.50 Å) contacts, for the two new faces together.", "The slab's two sides differ, so its energy and stress are their means, and any pair of numbers is in the order of the terminations.", "The slab is bare and stoichiometric. A learned potential (PET-OMat) chose its cut and starting positions, from which r²SCAN relaxed it, with its middle held. A reconstruction may have been missed.", "The values leave out spin–orbit coupling."], "caution": "Some of these results are doubtful; see the notes after them.", "values": {"mean_surface_energy_J_per_m2": 1.82, "ionisation_energy_eV": [4.11, 4.04], "electron_affinity_eV": [3.89, 3.82], "ionisation_energy_hse06_eV": [4.22, 4.09], "electron_affinity_hse06_eV": [3.84, 3.71], "work_function_eV": [4.45, 4.38], "mean_tensile_surface_stress_averaged_over_directions_N_per_m": 0.2, "outer_atoms_move_out_from_slab_middle_A": [{"P": -0.01}, {"Ru": -0.17}]}, "structure": {"cell": {"a": 8.074}, "sites": [["Th", "2a", 0, 0, 0], ["Ru", "8c", 0.25, 0.25, 0.25], ["P", "24g", 0, 0.144, 0.3557]], "relaxed_in": "r²SCAN", "starting_structure": "a calculated one from the Materials Project", "slab": {"atoms": 102, "thickness_A": 19.8, "surface_cell": {"a": 6.99, "b": 11.42, "gamma": 90.0}}}, "ground_state": {"method": "r²SCAN", "program": "dft", "energy_above_hull_meV_per_atom": 0, "magnetic_order": "none"}, "notes_on_the_results": {"notes": ["The slab has no gap, because its faces have states of their own or charge passes between them. Moments or a larger reconstruction could open a gap and lower the energy.", "In the slab's middle the Fermi level lies 0.3 eV under the crystal's gap. In a thick crystal, charge would pass between the face and the inside and bend the bands, so the ionisation energy and the affinity may be too low by about as much.", "The band edges in HSE06 rest on its gap for the crystal, of 0.38 eV. In our tests on eight semiconductors of Ru or Ir, HSE06's gaps were 0.3 eV wider than measured on average, and r²SCAN's were the nearer in six.", "HSE06 was run on a mesh that is coarse for a slab with no gap, so its band edges are less sure.", "Another cut of this face gives 1.82 J/m², as the mean of its two sides.", "The remaining notes are on the crystal's structure and ground state.", "In r²SCAN, a gap as narrow as this crystal's is often half the real one, or less."]}, "run_times": {"this_property": ["The learned potential PET-OMat, first guess at the structure, which DFT may not use (17 atoms): 8 s on 4 vCPUs (AMD EPYC).", "The learned potential PET-OMat, screening and relaxations of candidate slabs, 4 runs: from 53 s (at most 128 atoms, 1 face) to 3.0 min (at most 128 atoms, 7 faces) on 16 vCPUs (AMD EPYC), summing to 8.4 min.", "r²SCAN single point, 30 runs: from 9 s (51 atoms, 9 k-points, cell with vacuum) to 10 min (102 atoms, 40 k-points, cell with vacuum) on 16 vCPUs, summing to 89 min.", "r²SCAN single point, 3 runs: from 43 s (17 atoms, 150 k-points) to 50 s (17 atoms, 144 k-points) on 4 vCPUs (Intel Xeon), summing to 2.3 min.", "r²SCAN relaxation in a fixed cell, 15 runs (cell with vacuum): from 33 s (51 atoms, 9 k-points, 6 steps) to 9.7 min (102 atoms, 24 k-points, 7 steps) on 16 vCPUs (Intel Xeon), summing to 50 min.", "HSE06 single point (17 atoms, 4×4×4 k-mesh): 21 s on 16 vCPUs (AMD EPYC).", "HSE06 single point with band energies (17 atoms, 4×4×4 k-mesh, bands at 2 k-points): 50 s on 16 vCPUs (AMD EPYC).", "r²SCAN single point with band energies, 2 runs (17 atoms, bands at 1 k-point): 15 s (4×4×4 k-mesh) and 16 s (5×5×5 k-mesh) on 4 vCPUs (Intel Xeon).", "HSE06 single point, 5 runs (cell with vacuum): from 1.8 min (34 atoms, 9 k-points) to 7.7 min (68 atoms, 6 k-points) on 16 vCPUs, summing to 24 min.", "Together these used 46 vCPU-hours.", "These runs were for 5 cuts of its faces together."]}}